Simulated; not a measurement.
{"formula": "TaNiPd", "space_group": "Cmcm", "property": "optical response and colour of a metal", "method": {"name": "r²SCAN", "program": "dft", "known_error": "In our tests on 21 metals, its reflectance near 633 nm missed the measured one by 4 percentage points in the median, but by 19 to 28 in copper, TiN and AuAl₂, and in an earlier test by 38 in VN."}, "notes": ["The spectrum is that of independent particles, without local fields or spin–orbit coupling. The free electrons' damping isn't calculated, but taken as 0.1 eV. The transitions between bands are smeared by 0.1 eV, and their lifetimes, which would smooth peaks and dips, are left out.", "A reflectance is a flat surface's at normal incidence, and the colour is that of its mirror reflection in daylight. They and ε are means over polarisations. The film is free-standing and has that mean ε, and the sunlight is AM1.5G. The sphere is far smaller than the wavelength, and a value for a range is a mean over photon energy. The dip is the lowest clear local minimum from 390 to 750 nm, and its place is only rough.", "The lowest plasmon is taken as the first energy at which ε₁ rises through zero with an ε₂ under 2, or under 5 if that zero is sharp. The strongest peak of energy loss can lie far higher. Over 8 eV ε₁ often grazes zero, so the plasmon can be many eV wide, and another zero could have counted. Its energy hasn't been tested against measurement."], "values": {"unscreened_plasma_energy_of_free_electrons_eV": 4.39, "least_unscreened_plasma_energy_over_polarisations_eV": 2.83, "polarisation_of_plasmon_and_onset": "along a", "lowest_plasmon_eV": 12.43, "interband_onset_eV": null, "reflectance_percent": {"450 nm": 51, "550 nm": 53, "633 nm": 52, "650 nm": 52}, "permittivity_at_633_nm": {"ε1": 9.0, "ε2": 23}, "dip_in_reflectance": {"wavelength_nm": 410, "reflectance_percent": 51}, "interband_ε2": {"0.5 eV": 59, "0.75 eV": 47, "1 eV": 35, "1.25 eV": 24, "1.5 eV": 21, "2 eV": 23, "3 eV": 20, "5 eV": 12}, "colour_CIELAB": {"L*": 78, "a*": -1, "b*": 1, "C*": 1}, "sunlight_absorbed_by_an_opaque_piece_percent": 43, "daylight_through_a_10_nm_film_percent": 19, "width_of_hyperbolic_range_eV": 0.0, "absorption_of_a_small_sphere_in_water_um2_per_um3": {"400 to 700 nm": 11, "700 to 1350 nm": 5.1}, "mean_interband_ε2_from_800_to_2500_nm": 36}, "structure": {"cell": {"a": 2.834, "b": 13.736, "c": 4.356}, "sites": [["Ta", "4c", 0, 0.1018, 0.25], ["Ni", "4c", 0, 0.4477, 0.25], ["Pd", "4c", 0, 0.7813, 0.25]], "relaxed_in": "r²SCAN", "starting_structure": "a calculated one from the Alexandria database"}, "ground_state": {"method": "r²SCAN", "program": "dft", "energy_above_hull_meV_per_atom": 34, "magnetic_order": "none"}, "notes_on_the_results": {"notes": ["The free electrons' plasma energy is 4.39 eV (6.0 along a, 3.7 along b and 2.8 along c). The plasmon is given for light polarised along a, where the crystal conducts best. That polarisation's ε₁ first rises through zero at 1.92 eV, but with an ε₂ of 20 that is too damped to count as a plasmon. The lowest zero that is sharp, or has little loss, is the plasmon at 12.43 eV.", "For light polarised along a, the ε₂ of the transitions between bands is already over 1 at 0.3 eV, the lowest energy that is looked at, so no onset is given. A clear window, in which it stays under 1 just above the plasmon, is looked for only where the plasmon lies under 5 eV.", "At 633 nm, depending on the polarisation, it reflects 53% along a, 50% along b and 54% along c, a contrast of 5 points by the unrounded values.", "The absorption of a small sphere of it in water has no strong, clear peak between 0.5 and 5 eV, but rises to 44 μm² per μm³ by 5 eV. The sphere's plasmon needs ε₁ near −3.5 and a small ε₂.", "From 0.40 eV to 1.92 eV, ε₁ is negative for one polarisation and positive for another, and that is the widest of several such stretches. But to count as hyperbolic it has to be larger in size than ε₂ in both, and no such range is 0.05 eV wide. Within that stretch it comes nearest at 1.36 eV, where ε is −11 + 21i along a, 0.30 + 19i along b and 14 + 27i along c."]}, "run_times": {"this_property": ["r²SCAN single point with independent-particle optics (6 atoms, 750 k-points, 109 bands, k·p interpolation between the k-points): 93 s on 4 vCPUs (AMD EPYC)."]}}